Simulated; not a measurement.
{"formula": "Mg3Pd2Cu", "space_group": "P4/mmm", "property": "Bader charges", "method": {"name": "r²SCAN, with Bader's analysis of the density", "program": "our DFT code", "known_error": "In our tests on over 100 crystals, our DFT code's and VASP's mean charges of an element differed by 0.01 e in the median, and by about 0.3 e at most, in perchlorates, where our DFT code's match a calculation with all the electrons."}, "notes": ["A Bader charge is not an oxidation state: in a salt it's usually smaller, and in an alloy it also counts how the atoms share the space.", "Our own script averages the atoms' charges, and gives any maximum of the density on a bond between two like atoms of a non-metal or metalloid to those atoms.", "Electrons between the atoms, as in an electride, count as an atom's unless the density has a maximum there."], "structure": {"cell": {"a": 3.121, "c": 9.58}, "sites": [["Mg", "1a", 0, 0, 0], ["Mg", "2g", 0, 0, 0.3355], ["Pd", "2h", 0.5, 0.5, 0.169], ["Cu", "1d", 0.5, 0.5, 0.5]], "relaxed_in": "r²SCAN", "starting_structure": "a calculated one from the Alexandria database"}, "values": {"mean_charges_e": {"Mg": 1.57, "Pd": -1.65, "Cu": -1.42}, "mean_basin_volumes_Å3": {"Mg": 5.6, "Pd": 26.3, "Cu": 23.8}}, "ground_state": {"method": "r²SCAN", "program": "our DFT code", "energy_above_hull_meV_per_atom": 25, "magnetic_order": "none"}, "run_times": {"this_property": ["Our DFT code, r²SCAN single point with Bader charges (6 atoms, 972 k-points): 20 s on 4 vCPUs (Intel Xeon)."]}}